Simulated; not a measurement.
{"formula": "Rb2PtCl6", "space_group": "Fm-3m", "property": "band gap", "method": {"name": "HSE06, without phonons or spin–orbit coupling, but for the values that name the coupling", "program": "dft", "known_error": "We have no test on such crystals, and in our tests on nine compounds of Pd, Pt or Ir without moments, none an oxide, fluoride or chloride, HSE06 missed the measured gap by 0.3 eV on average, either way."}, "notes": ["If this gap lies between the filled and the empty d levels of Pt, excitations within that shell can absorb light far below it.", "The change that spin–orbit coupling makes to the gap is from HSE06 made self-consistent with it."], "structure": {"cell": {"a": 9.824}, "sites": [["Rb", "8c", 0.25, 0.25, 0.25], ["Pt", "4a", 0, 0, 0], ["Cl", "24e", 0.2374, 0, 0]], "relaxed_in": "r²SCAN+rVV10", "starting_structure": "a measured one from the Crystallography Open Database"}, "values": {"band_gap_eV": 3.16, "gap_type": "direct", "valence_top_at": "X", "conduction_bottom_at": "X", "least_direct_gap_eV": 3.16, "band_gap_with_spin_orbit_eV": 3.03, "least_direct_gap_with_spin_orbit_eV": 3.03}, "ground_state": {"method": "r²SCAN+rVV10", "program": "dft", "energy_above_hull_meV_per_atom": 0, "band_gap_eV": 2.03, "band_gap_with_spin_orbit_eV": 1.89, "magnetic_order": "none"}, "run_times": {"this_property": ["HSE06 single point, 2 runs (9 atoms): 5 s (16 k-points) and 10 s (4×4×4 k-mesh) on 16 vCPUs (AMD EPYC).", "HSE06+SOC single point (9 atoms, 16 k-points): 23 s on 16 vCPUs (AMD EPYC).", "Together these used 10 vCPU-minutes."]}}